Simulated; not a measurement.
{"formula": "CdS", "space_group": "P6_3mc", "property": "Seebeck coefficient against doping and temperature", "of": {"carriers": "holes"}, "method": {"name": "Boltzmann equation at a constant relaxation time, on r²SCAN's bands with spin–orbit coupling and without rVV10", "program": "The DFT code and BoltzTraP2 26.3.1", "known_error": "In our only tests with gaps over 1 eV in r²SCAN, on three oxides and TiCoSb, whose gaps reach 2.2 eV, it fell short of all 14 measured coefficients, typically by a third. Our checks add no k-points between the lines that a note describes, so a value can occasionally be off by several times what they show, above all where many bands cross near an edge, as in a supercell."}, "notes": ["Each mass is that of one parabolic band with as many holes and the same conductivity or Seebeck coefficient.", "The values without an axis are for grains of all orientations side by side.", "While one sign of carrier conducts, the coefficient depends on how the relaxation time changes with energy, and not on its length. The second set of values has scattering in proportion to the density of states, which in doped crystals missed measurements by more, nearly always falling short, and sometimes had the wrong sign.", "Doping only moves the Fermi level in the static crystal's bands, which is crude at 10²¹ per cm³. Phonon drag and polarons are left out, and whether the crystal can be so doped or so heated isn't calculated.", "The remaining notes are on the crystal's structure and ground state.", "A crystal with this formula and space group has been made, but this one began from another, predicted structure, and needn't have the same arrangement of atoms.", "The gap in r²SCAN+rVV10 is typically 20 to 30% too narrow, by our tests."], "caution": "Some of these results are doubtful; see the notes after them.", "structure": {"cell": {"a": 4.139, "c": 20.245}, "sites": [["Cd", "2a", 0, 0, 0], ["Cd", "2b", "1/3", "2/3", 0.1665], ["Cd", "2b", "1/3", "2/3", 0.8332], ["S", "2a", 0, 0, 0.1252], ["S", "2b", "1/3", "2/3", 0.2917], ["S", "2b", "1/3", "2/3", 0.9584]], "relaxed_in": "r²SCAN+rVV10", "starting_structure": "a calculated one from the Alexandria database"}, "values": {"net_doping_per_cm3": [1e+18, 1e+19, 1e+20, 1e+21], "seebeck_coefficient_microvolt_per_K": {"300 K": [579, 382, 198, 65], "600 K": [679, 481, 287, 121], "900 K": [738, 540, 343, 164]}, "seebeck_coefficient_with_scattering_by_density_of_states_microvolt_per_K": {"300 K": [506, 311, 140, 39], "600 K": [616, 418, 228, 81], "900 K": [674, 479, 284, 116]}, "seebeck_coefficient_by_axis_microvolt_per_K": {"a": {"300 K": [582, 385, 202, 67], "600 K": [684, 486, 292, 124], "900 K": [742, 544, 348, 167]}, "c": {"300 K": [null, null, null, null], "600 K": [null, null, null, null], "900 K": [null, null, null, null]}}, "conductivity_over_relaxation_time_1e18_per_ohm_m_s": {"300 K": [0.021, 0.21, 2.1, 18], "600 K": [0.02, 0.2, 2.0, 18], "900 K": [0.019, 0.19, 1.9, 18]}, "conductivity_over_relaxation_time_by_axis_1e18_per_ohm_m_s": {"a": {"300 K": [0.022, 0.22, 2.2, 21], "600 K": [0.021, 0.21, 2.1, 20], "900 K": [0.021, 0.21, 2.1, 20]}, "c": {"300 K": [null, null, null, null], "600 K": [null, null, null, null], "900 K": [null, null, null, null]}}, "undoped_seebeck_coefficient_microvolt_per_K": {"900 K": -684}, "undoped_seebeck_coefficient_with_scattering_by_density_of_states_microvolt_per_K": {"900 K": -872}, "undoped_seebeck_coefficient_by_axis_microvolt_per_K": {"a": {"900 K": -656}, "c": {"900 K": -739}}, "undoped_conductivity_over_relaxation_time_1e18_per_ohm_m_s": {"900 K": 0.00035}, "undoped_conductivity_over_relaxation_time_by_axis_1e18_per_ohm_m_s": {"a": {"900 K": 0.00035}, "c": {"900 K": 0.00034}}, "undoped_carriers_of_each_sign_per_cm3": {"900 K": 2100000000000000.0}, "fermi_level_below_the_valence_band_top_eV": {"300 K": [-0.1, -0.04, 0.03, 0.17], "600 K": [-0.27, -0.15, -0.02, 0.16], "900 K": [-0.46, -0.28, -0.1, 0.13]}, "conductivity_mass_in_electron_masses": {"300 K": [1.3, 1.3, 1.3, 1.5], "600 K": [1.4, 1.4, 1.4, 1.6], "900 K": [1.5, 1.5, 1.5, 1.6]}, "seebeck_mass_in_electron_masses": {"300 K": [1.9, 1.9, 2.0, 2.2], "600 K": [2.1, 2.1, 2.1, 2.3], "900 K": [2.2, 2.2, 2.2, 2.3]}, "highest_power_factor_over_relaxation_time_1e10_W_per_m_K2_s": {"300 K": 9.1, "600 K": 27, "900 K": 48}, "doping_at_that_power_factor_per_cm3": {"300 K": 2e+20, "600 K": 1e+21, "900 K": 1e+21}, "seebeck_coefficient_at_that_power_factor_microvolt_per_K": {"300 K": 136, "600 K": 121, "900 K": 164}, "gap_of_these_bands_eV": 1.59}, "ground_state": {"method": "r²SCAN+rVV10", "program": "dft", "energy_above_hull_meV_per_atom": 0, "magnetic_order": "none"}, "notes_on_the_results": {"notes": ["The bands have a gap of 1.59 eV, against a gap of 1.60 eV without spin–orbit coupling.", "The sums count the calculated bands' states within 1.2 eV of the band edges, with BoltzTraP2's limit on the Fermi function's argument (fd._FD_XMAX) set to 60. For the second set, our script finds the mean squared velocity at each energy in bins of 0.005 meV, on up to eight randomly shifted k-meshes.", "BoltzTraP2 interpolated the bands from 159 k-points that symmetry leaves distinct, and misses further points near the edges by about 2 meV. The crystal's lattice planes lie up to 20.2 Å apart, so each k-point near a band edge was put on a line of 16 across the zone, at right angles to those planes. As a check, the sums were repeated with lines of half as many, and with a Fourier series that is smoother from one line to the next, each time with other random shifts. That changes the given tables of Seebeck coefficients and conductivities by 5% or less, with a coefficient's size taken as at least 86 μV/K and at most 500. Any that it changes by over 5%, or doesn't give, is null, as is an axis's coefficient wherever its conductivity is. So is any mass or power factor that rests on one, or itself changes by over 10%, or whose best doping isn't settled.", "The undoped values hang on the gap, and the coefficient above all on the assumption that electrons and holes have the same relaxation time. At 900 K they hold only for a perfect crystal, since a real one's defects can outnumber so few carriers. At 300 and 600 K so few carriers cross the gap that they aren't given.", "The highest power factor is sought among the dopings of 10¹⁷ to 10²¹ per cm³ that give the coefficient the carriers' own sign, and leave the Fermi level within 0.5 eV of the gap. At 600 and 900 K it is still rising at one of those limits."]}, "run_times": {"this_property": ["r²SCAN single point, 2 runs (12 atoms): 14 s (72 k-points) and 17 s (162 k-points) on 4 vCPUs (Intel Xeon).", "r²SCAN single point with band energies, 2 runs (12 atoms, 72 k-points): 14 s (bands at 3 k-points) and 25 s (bands at 32 k-points) on 4 vCPUs (Intel Xeon).", "r²SCAN+SOC single point with band energies, 3 runs (12 atoms, 72 k-points): from 20 s (bands at 14 k-points) to 23 s (bands at 31 k-points) on 16 vCPUs (AMD EPYC), summing to 65 s.", "r²SCAN+SOC single point with band energies (12 atoms, 72 k-points, bands at 116 k-points): 72 s on 16 vCPUs (Intel Xeon).", "BoltzTraP2, band interpolation and Boltzmann transport, 3 runs (12 atoms, 32 bands): from 25 s (91 irreducible k-points) to 50 s (159 irreducible k-points) on 4 vCPUs (AMD EPYC), summing to 2.0 min.", "Together these used 49 vCPU-minutes."]}}